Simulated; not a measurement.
{"formula": "BaCuFeF7", "space_group": "C2", "property": "magnetic ground state among collinear orders", "method": {"name": "r²SCAN+U (U = 3 eV on Cu and 2.5 eV on Fe)", "program": "dft", "known_error": "On oxides and halides with a U in our tests, it told rightly whether a magnet has a net moment or is an antiferromagnet in 158 of 184, missed measured ordered moments by 0.3 μB on average, and gave an order to 10 of 11 that really have none. Its competing phases and elements may have used any of our builds. Put on one zero, their energies agreed within 0.13 meV per atom in nine of ten, but about one magnetic run in fifty ended in another state."}, "notes": ["The moments are spins alone, and a site's is that within a sphere whose radius is about 0.4 of its atom's shortest bond.", "A label such as F3 counts that element's sites, in the structure's order.", "In our tests on five chlorides and bromides, the gap in r²SCAN with a U was up to 1.5 eV too narrow. We have tested no fluoride, whose gap may be several eV too narrow.", "Where Cu is beyond divalent, the gap and the moments can be false: r²SCAN with a U gave both to LaCuO₃, whose films are paramagnetic metals (Wang et al., arXiv:2504.07369, 2025)."], "caution": "Some of these results are doubtful; see the notes after them.", "structure": {"cell": {"a": 10.688, "b": 9.943, "c": 5.63, "beta": 118.66}, "sites": [["Ba", "2a", 0, 0, 0], ["Ba", "2b", 0, 0.3686, 0.5], ["Cu", "4c", 0.1846, 0.7863, 0.6284], ["Fe", "4c", 0.1916, 0.5754, 0.1385], ["F", "2a", 0, 0.4905, 0], ["F", "2b", 0, 0.8662, 0.5], ["F", "4c", 0.1211, 0.6239, 0.7636], ["F", "4c", 0.125, 0.1416, 0.7621], ["F", "4c", 0.1306, 0.7375, 0.2358], ["F", "4c", 0.1328, 0.2261, 0.2664], ["F", "4c", 0.2456, 0.4786, 0.4742], ["F", "4c", 0.2511, 0.9068, 0.9762]], "relaxed_in": "r²SCAN+U (U = 3 eV on Cu and 2.5 eV on Fe)", "starting_structure": "a calculated one from the Alexandria database"}, "values": {"magnetic_order": "antiferromagnetic", "kind_of_order_is_decided_in_this_method": true, "net_moment_μB_per_formula_unit": 0.0, "site_moments_μB": {"Cu": [0.79, -0.79], "Fe": [4.03, -4.03], "F3": [0.08, -0.08], "F4": [0.12, -0.12], "F5": [0.08, -0.08], "F6": [0.06, -0.06], "F7": [0.08, -0.08], "F8": [0.06, -0.06]}, "list_of_orders": [{"order": "the ground state's order (spins opposed in all of the Cu–Fe pairs at 3.18 Å, all of the Cu–Cu pairs at 3.49 Å and all of the Cu–Fe pairs at 3.49 Å)", "energy_meV_per_magnetic_atom": -11.8}, {"order": "spins opposed in none of the Cu–Fe pairs at 3.18 Å, all of the Cu–Cu pairs at 3.49 Å and all of the Cu–Fe pairs at 3.49 Å", "energy_meV_per_magnetic_atom": -10.4}, {"order": "spins opposed in all of the Cu–Fe pairs at 3.18 Å, none of the Cu–Cu pairs at 3.49 Å and all of the Cu–Fe pairs at 3.49 Å", "energy_meV_per_magnetic_atom": -9.3}, {"order": "Cu opposed to Fe (spins opposed in all of the Cu–Fe pairs at 3.18 Å, none of the Cu–Cu pairs at 3.49 Å and all of the Cu–Fe pairs at 3.49 Å)", "energy_meV_per_magnetic_atom": -5.6}, {"order": "parallel spins", "energy_meV_per_magnetic_atom": 0}]}, "ground_state": {"method": "r²SCAN+U", "program": "dft", "energy_above_hull_meV_per_atom": 0}, "notes_on_the_results": {"notes": ["By their coarse meshes of k-points, the list's energies can be several meV off.", "Spins are opposed in all of the Cu–Fe pairs at 3.17 Å and in all of the Cu–Cu pairs at 3.49 Å.", "This is the lowest state found from 19 collinear starts. The list's distances and energies, per Cu or Fe atom, are from rougher runs with fewer k-points, on the structure relaxed from parallel spins. With the two compared states relaxed and with the full k-points, this state lies 12.1 meV per Cu or Fe atom below parallel spins. The list leaves out further states, from −8.4 up.", "The electrons with a U may settle in several states, and this is the lowest that a search found in this cell."]}}